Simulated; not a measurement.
{"formula": "Cs3GaAs2", "space_group": "P2_1/c", "property": "orbital make-up of the electronic states", "method": {"name": "r²SCAN+rVV10, with Löwdin's projections of the states", "program": "our DFT code", "known_error": "In our tests on 61 crystals, our DFT code and VASP agreed within 0.05 eV on a centre and 1 point on a share nine times in ten, but another choice of orbitals often changes a share by 10 to 60% of itself, and typically moves a centre by 0.1 eV, or by 0.3 for an early metal's d and 0.7 for a metal's p."}, "notes": ["Our DFT code projects the states on free atoms' orbitals, made orthogonal by Löwdin's method, and our own script averages over energy, so counts and shares are approximate.", "A shell's centre is the mean energy of the middle 80% of its filled states, over all its element's atoms, and its marks are the means around their 10% and 90% points. Its count includes its share of the bonds, so a formally empty shell has one too.", "Energies are from the valence-band top, and states are counted down to −17 eV. A shell may have gaps between its marks, so its centre is a mean and needn't be a level. Weight in a distant band can pull a mark far out, and the centre too.", "The shares of the highest filled and the lowest empty state are means over any states that are degenerate with them. Those within 0.3 eV can differ, since a flatter band nearby can outweigh that state.", "The empty d shell of Cs isn't projected on, so the other atoms' shares take in part of that weight.", "These states are calculated without spin–orbit coupling, which would split Cs 5p.", "The remaining notes are on the crystal's structure and ground state.", "The gap in r²SCAN+rVV10 is typically 20 to 30% too narrow, by our tests."], "caution": "Some of these results are doubtful; see the notes after them.", "values": {"filled_shells": {"Cs 5p": {"electrons_per_atom": 5.9, "centre_eV": -9.56, "lower_mark_eV": -10.3, "upper_mark_eV": -9.0}, "Ga 4s": {"electrons_per_atom": 1.1, "centre_eV": -6.45, "lower_mark_eV": -11.3, "upper_mark_eV": -4.4}, "Ga 4p": {"electrons_per_atom": 2.0, "centre_eV": null, "lower_mark_eV": null, "upper_mark_eV": -1.0}, "As 4s": {"electrons_per_atom": 1.6, "centre_eV": -9.52, "lower_mark_eV": -11.3, "upper_mark_eV": -5.6}, "As 4p": {"electrons_per_atom": 4.3, "centre_eV": -1.29, "lower_mark_eV": -4.2, "upper_mark_eV": -0.3}}, "shares_within_0.3_eV_of_the_valence_band_top_percent": {"As 4p": 88, "Ga 4p": 1, "the rest": 11}, "shares_within_0.3_eV_of_the_conduction_band_bottom_percent": {"As 4s": 14, "Ga 4p": 8, "As 4p": 7, "Ga 4s": 1, "the rest": 70}, "shares_of_the_highest_filled_state_percent": {"As 4p": 91, "Ga 4p": 1, "the rest": 8}, "shares_of_the_lowest_empty_state_percent": {"As 4s": 18, "As 4p": 3, "Ga 4p": 3, "Ga 4s": 1, "the rest": 75}}, "structure": {"cell": {"a": 11.248, "b": 8.791, "c": 19.309, "beta": 98.74}, "sites": [["Cs", "4e", 0.0789, 0.0425, 0.2441], ["Cs", "4e", 0.1561, 0.5188, 0.9694], ["Cs", "4e", 0.2608, 0.0837, 0.9246], ["Cs", "4e", 0.293, 0.1249, 0.6609], ["Cs", "4e", 0.3568, 0.7369, 0.2919], ["Cs", "4e", 0.3775, 0.5705, 0.613], ["Ga", "4e", 0.0476, 0.62, 0.5557], ["Ga", "4e", 0.4622, 0.0552, 0.4237], ["As", "4e", 0.0433, 0.1573, 0.0664], ["As", "4e", 0.1072, 0.6978, 0.1407], ["As", "4e", 0.3993, 0.141, 0.309], ["As", "4e", 0.491, 0.7064, 0.9691]], "relaxed_in": "r²SCAN+rVV10", "starting_structure": "a measured one from the Crystallography Open Database"}, "ground_state": {"method": "r²SCAN+rVV10", "program": "our DFT code", "energy_above_hull_meV_per_atom": 0, "magnetic_order": "none"}, "notes_on_the_results": {"notes": ["Part of Ga 4p lies far down, among the s bands, which pull its lower mark down to −10.4 eV, and can pull its centre too, which comes out at −4.12 eV, so neither is given as a value.", "The highest energy at which Cs 5p holds most of the states is −8.65 eV, and the next band begins 3.40 eV above that.", "The rest of the states lies in shells that aren't named, such as most elements' outer s, or in no orbital, as between the atoms. At the conduction-band bottom it is so large that the named shells are a poor description. Most metals' empty p shells aren't projected on, so their neighbours' counts and shares take in part of that weight."]}, "run_times": {"this_property": ["Our DFT code, r²SCAN+rVV10 single point with density of states (48 atoms, 3×3×3 k-mesh, 105-point k-mesh for the density of states): 7.3 min on 16 vCPUs (AMD EPYC)."]}}